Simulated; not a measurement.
{"formula": "YAcNpO6", "space_group": "P-31c", "property": "band gap", "method": {"name": "HSE06, without phonons or spin–orbit coupling", "program": "dft", "known_error": "We have no test on such magnets, and in our tests on four magnetic dioxides of actinides HSE06 missed the measured gap by 0.3 eV on average."}, "notes": ["The least direct gap is taken within one spin.", "Spin–orbit coupling, which is left out, splits a partly filled f shell, and may change this gap markedly.", "The remaining notes are on the crystal's structure and ground state.", "A partly filled 5f shell has several states in r²SCAN, and a calculation can end in one that is up to 0.1 eV per atom above the lowest, with another gap and another ranking of the magnetic orders.", "The ground state's moments on neptunium are the spins alone, without the orbital moments that spin–orbit coupling brings. The real moments on neptunium, and their order, may be quite different, or they may vanish.", "r²SCAN puts the filled 5f levels of neptunium too high and the empty ones too low, so the real gap may be much wider than r²SCAN's, as it was by 1.5 to 2 eV in our tests of three dioxides.", "r²SCAN can choose the wrong magnetic order, or give one to a crystal that really has none."], "caution": "The crystal's structure or ground state is in some doubt; see the notes after the results.", "values": {"band_gap_eV": 3.95, "gap_type": "indirect", "valence_top_at": "Γ", "conduction_bottom_at": "M", "least_direct_gap_eV": 3.98, "least_direct_gap_at": "Γ", "band_gap_with_spin_orbit_eV": null}, "structure": {"cell": {"a": 5.805, "c": 10.248}, "sites": [["Y", "2c", "1/3", "2/3", 0.25], ["Ac", "2b", 0, 0, 0], ["Np", "2d", "2/3", "1/3", 0.25], ["O", "12i", 0.0249, 0.3742, 0.6417]], "relaxed_in": "r²SCAN", "starting_structure": "a calculated one from the Alexandria database"}, "ground_state": {"method": "r²SCAN", "program": "dft", "energy_above_hull_meV_per_atom": 0, "band_gap_eV": 2.19, "band_gap_with_spin_orbit_eV": 1.86, "magnetic_order": "ferromagnetic", "kind_of_order_is_decided_in_this_method": false}, "notes_on_the_results": {"notes": ["Both edges belong to the majority spin.", "HSE06 with spin–orbit coupling isn't set up here for magnets. The change that the coupling makes in r²SCAN would leave a gap of 3.61 eV, but what it does to this partly filled shell there needn't hold in HSE06.", "The remaining notes are on the crystal's structure and ground state.", "The magnetic order is undecided, since the lowest states are too close to rank with confidence."]}, "run_times": {"this_property": ["HSE06 single point, 2 runs (18 atoms, 32 k-points, spin-polarised): 82 s to 2.3 min each on 16 vCPUs.", "PBEsol+U single point, 2 runs (18 atoms, 12 k-points, spin-polarised): 11 to 16 s each on 4 vCPUs (Intel Xeon).", "PBEsol+U search for the lowest filling of the orbitals (18 atoms, 12 k-points, spin-polarised, light settings): 2.2 min on 4 vCPUs (Intel Xeon).", "Together these used 69 vCPU-minutes."]}}